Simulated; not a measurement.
{"formula": "Li3Y2ScS6", "space_group": "C2/m", "property": "band gap", "method": {"name": "HSE06, without phonons or spin–orbit coupling, but for the values that name the coupling", "program": "dft", "known_error": "In our tests on 150 semiconductors to which it gave 1 to 4 eV, HSE06 missed the measured gap by 0.3 eV on average, and was up to about 1 eV too narrow in ionic ones."}, "notes": ["HSE06's band edges were sought on its k-mesh, at points where the ground state's bands lie at or near their edges, and where its own levels pointed to a narrower gap. So a place that symmetry doesn't fix is usually taken from those bands, and is only rough.", "Coordinates of k are in the reciprocal axes of the conventional cell."], "values": {"band_gap_eV": 2.79, "gap_type": "indirect", "valence_top_at": "near k = (0.13, 0.09, −0.04)", "conduction_bottom_at": "zone-boundary point k = (0, 1, 0)", "least_direct_gap_eV": 3.3, "least_direct_gap_at": "near k = (0, 0.79, 0)", "band_gap_with_spin_orbit_eV": 2.79}, "structure": {"cell": {"a": 6.65, "b": 11.531, "c": 6.524, "beta": 109.69}, "sites": [["Li", "2a", 0, 0, 0], ["Li", "4g", 0, 0.3405, 0], ["Y", "4h", 0, 0.1672, 0.5], ["Sc", "2d", 0, 0.5, 0.5], ["S", "4i", 0.2602, 0, 0.7444], ["S", "8j", 0.2418, 0.3399, 0.7467]], "relaxed_in": "r²SCAN", "starting_structure": "a calculated one from the Alexandria database"}, "ground_state": {"method": "r²SCAN", "program": "dft", "energy_above_hull_meV_per_atom": 7, "band_gap_eV": 2.2, "magnetic_order": "none"}, "notes_on_the_results": {"notes": ["Spin–orbit coupling doesn't change the gap in r²SCAN on this structure, and so is taken not to change HSE06's."]}, "run_times": {"this_property": ["HSE06 single point with band energies (12 atoms, 36 k-points, bands at 4 k-points): 9 s on 16 vCPUs (AMD EPYC).", "r²SCAN+SOC single point with band energies (12 atoms, 36 k-points, with a search for the band edges over many further k-points): 13 s on 16 vCPUs (AMD EPYC).", "Together these used 5.9 vCPU-minutes.", "Of these, the runs added for a study of the band edges with spin–orbit coupling (methods run: r²SCAN+SOC) used 3.5 vCPU-minutes.", "A calculation may also rest on runs that weren't added for it."]}}